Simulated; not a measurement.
{"formula": "Ba2Mn(AsO4)2", "space_group": "P2_1/c", "property": "relaxed structure and formation energy", "method": {"name": "r²SCAN+U (U = 1.7 eV on Mn)", "program": "dft", "known_error": "On oxides and halides with a U in our tests, it missed measured formation enthalpies by 0.03 eV per atom and volumes by 1% on average. Its competing phases and elements may have used one too. Put on one zero, their energies agreed within 0.13 meV per atom in nine of ten, but about one magnetic run in fifty ended in another state."}, "notes": ["A learned potential took the relaxation's first steps, and DFT finished it. No distortion of lower symmetry was looked for, except any that an order of spins or orbitals brings, so the crystal may be unstable against one.", "The hull is built from a list of measured and predicted phases of these elements, in the same method. Most of those were relaxed by a learned potential and then loosely by DFT, which in a few left the potential's cell as it was.", "The energies of the metals with a U, and of O₂, F₂ and Cl₂, each have a shift that is fitted to measured formation enthalpies.", "A label such as Ba1 counts that element's sites, in the structure's order.", "The formation energy is relative to bcc Ba, Mn's fitted energy, black As (not its usual form) and O₂'s fitted energy.", "Our list of phases has no other structure of this formula, so none was compared.", "Its gap is called direct or indirect in the zone of the magnetic cell, which is twice as large as the crystal's primitive cell and folds its bands.", "In our tests on oxides of divalent Mn or Ni, the gap in r²SCAN with a U was mostly too narrow, by up to 1.8 eV.", "r²SCAN+U can choose the wrong magnetic order, or give one to a crystal that really has none."], "structure": {"cell": {"a": 5.5, "b": 9.219, "c": 17.485, "beta": 107.91}, "sites": [["Ba", "4e", 0.0285, 0.1637, 0.2683], ["Ba", "4e", 0.1886, 0.6983, 0.9796], ["Mn", "4e", 0.4085, 0.0173, 0.1379], ["As", "4e", 0.1793, 0.0925, 0.9237], ["As", "4e", 0.4214, 0.1045, 0.6626], ["O", "4e", 0.1207, 0.6463, 0.6296], ["O", "4e", 0.2093, 0.103, 0.0217], ["O", "4e", 0.2446, 0.0346, 0.5736], ["O", "4e", 0.2357, 0.5731, 0.3898], ["O", "4e", 0.265, 0.6079, 0.8317], ["O", "4e", 0.3059, 0.2278, 0.1719], ["O", "4e", 0.3793, 0.0037, 0.7387], ["O", "4e", 0.3903, 0.2025, 0.8992]], "relaxed_in": "r²SCAN+U (U = 1.7 eV on Mn)", "before_relaxation": {"source": "a calculated one from the Materials Project", "space_group": "P2_1/c", "cell": {"a": 5.609, "b": 9.341, "c": 17.771, "beta": 107.96}, "sites": [["Ba", "4e", 0.0238, 0.1634, 0.2688], ["Ba", "4e", 0.1897, 0.6978, 0.9794], ["Mn", "4e", 0.4057, 0.0202, 0.1366], ["As", "4e", 0.1783, 0.0955, 0.9243], ["As", "4e", 0.4155, 0.1042, 0.6639], ["O", "4e", 0.1242, 0.6443, 0.6301], ["O", "4e", 0.2026, 0.107, 0.0222], ["O", "4e", 0.2333, 0.0309, 0.5761], ["O", "4e", 0.2449, 0.5705, 0.3917], ["O", "4e", 0.2725, 0.6084, 0.8322], ["O", "4e", 0.2985, 0.227, 0.1726], ["O", "4e", 0.3768, 0.0056, 0.7417], ["O", "4e", 0.3825, 0.2117, 0.9005]]}}, "values": {"formation_energy_eV_per_atom": -2.345, "energy_above_hull_meV_per_atom": 5, "band_gap_eV": 3.07, "gap_is_direct": true, "least_direct_gap_eV": 3.07, "density_g_per_cm3": 4.78, "volume_Å3_per_atom": 16.22, "magnetic_order": "antiferromagnetic", "kind_of_order_is_decided_in_this_method": true, "net_moment_μB_per_formula_unit": 0.0, "dimensions_of_bonding": 3, "is_polar": false, "nearest_neighbours_Å": {"As–O": 1.67, "Mn–O": 2.12, "Ba–O": 2.66}, "neighbours": {"Ba1 and Ba2": "7 O at 2.66 to 3.11 Å [more O from 3.23 Å]", "Mn": "6 O (5 at 2.12 to 2.22 and 1 at 2.49 Å)", "As1 and As2": "4 O at 1.67 to 1.70 Å [AsO₄ tetrahedron, angles 104 to 116°]", "O1 and O4": "1 As at 1.70 Å, 1 Mn at 2.16 to 2.22 Å (As–O–Mn 98 to 114°) and 2 Ba at 2.69 to 3.11 Å", "O2, O6 and O7": "1 As at 1.67 to 1.70 Å, 1 Mn at 2.12 to 2.16 Å (As–O–Mn 131 to 144°) and 1 Ba at 2.66 to 2.85 Å", "O3": "1 As at 1.69 Å and 2 Ba at 2.66 and 2.73 Å", "O5": "1 As at 1.70 Å and 3 Ba (1 at 2.87, 1 at 2.88 and 1 at 2.89 Å)", "O8": "1 As at 1.69 Å, 1 Mn at 2.49 Å and 2 Ba at 2.77 and 2.81 Å"}, "shortest_distances_of_other_pairs_Å": {"Ba–Mn": 3.72}, "lowest_mixture_of_other_formulas": [{"formula": "Ba3(AsO4)2", "space_group": "R-3m", "share_of_atoms": 0.667, "formation_energy_eV_per_atom": -2.615, "structure_is_from": "the Materials Project"}, {"formula": "Mn3(AsO4)2", "space_group": "P2_1/c", "share_of_atoms": 0.333, "formation_energy_eV_per_atom": -1.819}], "energy_above_that_mixture_meV_per_atom": 5}, "notes_on_the_results": {"notes": ["Through its 7 O, Ba1 shares edges with 1 Ba, 1 Mn and 1 As, and corners with 5 Ba, 3 Mn and 5 As. Through its 7 O, Ba2 shares edges with 2 Ba, 1 Mn and 1 As, and corners with 3 Ba, 2 Mn and 5 As. Through its 6 O, Mn shares edges with 2 Ba and 1 As, and corners with 5 Ba and 4 As. Through its 4 O, As1 shares edges with 2 Ba and 1 Mn, and corners with 3 Ba and 2 Mn. Through its 4 O, As2 shares corners with 7 Ba and 2 Mn.", "The relaxed crystal is itself among the listed phases, one from the Materials Project, and the Materials Project or the COD lists a sample in its space group.", "Occupations of the d shells' natural orbitals, out of 1 for each spin, with U = 1.7 eV on Mn: Mn, majority 1.00 × 3, 0.99 × 2 and minority 0.09, 0.07, 0.03 × 3."]}, "run_times": {"relaxation_and_ground_state": ["The learned potential PET-OMat, first guess at the structure, which DFT may not use (52 atoms): 11 s on 4 vCPUs (AMD EPYC).", "r²SCAN+U single point, 14 runs (spin-polarised): from 16 s (52 atoms, 12 k-points) to 2.0 min (52 atoms, 48 k-points) on 16 vCPUs (AMD EPYC), summing to 9.6 min.", "r²SCAN+U single point, 3 runs (104 atoms, 9 k-points, spin-polarised, light settings): 4 s each on one H100 GPU, summing to 11 s.", "r²SCAN+U single point, 2 runs (spin-polarised, light settings): 62 s (52 atoms, 18 k-points) and 3.2 min (104 atoms, 9 k-points) on 4 vCPUs.", "r²SCAN+U relaxation (52 atoms, 12 k-points, spin-polarised, 6 steps): 5 s on one H100 GPU.", "r²SCAN+U single point with band energies (104 atoms, 24 k-points, bands at 39 k-points, spin-polarised): 11 s on one H100 GPU.", "r²SCAN+U single point with band energies (104 atoms, 24 k-points, bands at 21 k-points, spin-polarised): 4.6 min on 16 vCPUs (Intel Xeon).", "Together these used 4.1 vCPU-hours and 27 s of an H100."]}}